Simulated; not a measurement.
{"formula": "HoGaO3", "space_group": "Pnma", "property": "band gap under pressure", "method": {"name": "r²SCAN, from cells of slightly less and more volume with the shape and atoms relaxed, at 0 K", "program": "our DFT code", "known_error": "In our tests of r²SCAN on nine mostly stiff crystals without moments, the gap's dE/d ln V was on average 1.0 eV from the measured one and its dE/dP 7 meV per GPa, though a soft crystal's error per GPa can be many times that; none of those tests used our PAW files with 4f in the core."}, "notes": ["With 4f held in the core, the band edges are those of the other electrons, and the real crystal may have a 4f level between them.", "The remaining notes are on the crystal's structure and ground state.", "Ho is calculated as trivalent, with its 4f electrons held in the core, so their moment and levels are left out. Its PAW file is pslibrary's, regenerated with an added f projector that was set by agreement with VASP.", "The gap in r²SCAN is usually too narrow, but the 4f levels that are left out, above all Pr's and Tb's, can really lie inside a wide gap, and make the real one narrower still."], "caution": "The crystal's structure or ground state is in some doubt; see the notes after the results.", "values": {"gap_slope_with_pressure_meV_per_GPa": 57.5, "gap_slope_with_log_volume_eV": -11.9, "least_direct_gap_slope_with_log_volume_eV": -11.9, "hydrostatic_bulk_modulus_GPa": 206}, "structure": {"cell": {"a": 5.524, "b": 7.515, "c": 5.221}, "sites": [["Ho", "4c", 0.0694, 0.25, 0.4807], ["Ga", "4a", 0, 0, 0], ["O", "4c", 0.4635, 0.25, 0.6096], ["O", "8d", 0.1958, 0.556, 0.6939]], "relaxed_in": "r²SCAN", "starting_structure": "a calculated one from the Materials Project"}, "ground_state": {"method": "r²SCAN", "program": "our DFT code", "energy_above_hull_meV_per_atom": 27, "band_gap_eV": 4.79, "magnetic_order_without_4f_moments": "none"}, "notes_on_the_results": {"notes": ["With 2% less and more volume (steps of 0.02 in ln V), and the shape and atoms relaxed, the pressure changes by +4.32 and −3.93 GPa, which is a bulk modulus of 206 GPa. Each 1% of volume changes a by 0.30%, b by 0.37% and c by 0.33%.", "The r²SCAN gap changes by +240 meV when squeezed and by −234 meV when stretched, so dE/d ln V is −11.86 eV and dE/dP is 57.5 meV per GPa.", "The gap stays direct, so the least direct gap has nearly the same slope.", "The remaining notes are on the crystal's structure and ground state.", "Learned potentials relaxed some other structures of this formula and put them higher, and DFT didn't calculate them, so one may still be lower."]}, "run_times": {"this_property": ["Our DFT code, r²SCAN relaxation in a fixed cell, 8 runs (20 atoms, 200 k-points): from 13 s (2 steps) to 23 s (4 steps) on 16 vCPUs, summing to 2.4 min.", "Our DFT code, r²SCAN single point with band energies, 2 runs (20 atoms, 54 k-points, bands at 42 k-points): 15 to 17 s each on 4 vCPUs (AMD EPYC).", "Our DFT code, r²SCAN single point with band energies (20 atoms, 54 k-points, bands at 54 k-points): 5 s on 16 vCPUs (AMD EPYC).", "Together these used 41 vCPU-minutes."]}}